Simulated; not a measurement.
{"formula": "Ni3Pd4Cu", "space_group": "C2/m", "property": "magnetic moments under pressure", "method": {"name": "r²SCAN, from cells of slightly less and more volume with the shape and atoms relaxed, at 0 K", "program": "dft", "known_error": "In our tests of r²SCAN on three strongly magnetic metals, the net moment's fall with pressure was within 12% of the measured one in two of them, but three times too small in YFe₂, and in 29 crystals whose d ln m/d ln V was 1 or more, another meta-GGA found no magnetic order in half, and typically differed by a factor of two in the rest."}, "notes": ["The remaining notes are on the crystal's structure and ground state.", "r²SCAN can give a metal moments that are too large, or that the real one lacks, and can choose the wrong order."], "caution": "Some of these results are doubtful; see the notes after them.", "structure": {"cell": {"a": 8.022, "b": 3.849, "c": 7.71, "beta": 118.48}, "sites": [["Ni", "2a", 0, 0, 0], ["Ni", "4i", 0.4995, 0, 0.7526], ["Pd", "4i", 0.2481, 0, 0.875], ["Pd", "4i", 0.2509, 0, 0.3745], ["Cu", "2c", 0, 0, 0.5]], "relaxed_in": "r²SCAN", "starting_structure": "a calculated one from the Alexandria database"}, "values": {"log_moment_slope_with_log_volume": 0.64, "hydrostatic_bulk_modulus_GPa": 172}, "ground_state": {"method": "r²SCAN", "program": "dft", "energy_above_hull_meV_per_atom": 43, "magnetic_order": "ferromagnetic"}, "notes_on_the_results": {"notes": ["With 2% less and more volume (steps of 0.02 in ln V), and the shape and atoms relaxed, in the same magnetic order, the pressure changes by +3.62 and −3.28 GPa, which is a bulk modulus of 172 GPa. Each 1% of volume changes a by 0.31%, b by 0.34% and c by 0.36%, and the angles too.", "The integral of the spin density's size, which is 0.58 μB per atom, changes by −1.34% when squeezed and by +1.23% when stretched, so d ln m/d ln V is 0.64. The net moment changes by −0.060 and +0.056 μB per formula unit.", "Its elastic constants didn't settle whether the structure is mechanically stable, and these results are for it with its symmetry kept."]}, "run_times": {"this_property": ["r²SCAN relaxation in a fixed cell, 9 runs (8 atoms, 882 k-points, spin-polarised): from 38 s (2 steps) to 89 s (3 steps) on 16 vCPUs, summing to 8.8 min."]}}